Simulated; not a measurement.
{"pair": "Cr–Hg", "atomic_numbers": [24, 80], "series": ["Short-range repulsion between Cr and another atom", "Short-range repulsion between Hg and another atom"], "about": "The energy of two neutral atoms as they're pushed together, over that of the separate atoms in the same method. It sets how an ion scatters and slows in plasma etching, sputtering and implantation. Each value is that of the lowest electronic state found with the nuclei at rest. A real collision can be too fast to stay in that state, and can eject electrons, and in a solid the neighbours change the last few eV.", "method": "All-electron calculations in PySCF, spin-unrestricted, with scalar relativity (spin-free X2C), Gaussian nuclei, density fitting and no spin–orbit coupling. The basis is Dyall's uncontracted all-electron triple-zeta one, to which we added even-tempered diffuse functions, and d and f functions in its gaps. It has no counterpoise correction. Of the functionals, r²SCAN is the main one, and only ωB97M-V has a term for dispersion.", "search": "At each distance r²SCAN searched the spins and the numbers of filled σ, π, δ and φ orbitals, in the like double-zeta basis, with real orbitals and the symmetry C2v. It moved one electron at a time, tried the neighbouring distances' configurations and orbitals, and tried opposite spins on the two atoms. The other methods ranked up to twelve of its configurations within 2 eV of its lowest, in that basis. Its own lowest few and each of theirs were then run in the triple-zeta basis, where each method gives its lowest. They all start from r²SCAN's orbitals, so they can miss a state that it puts higher or lacks, as where Hartree–Fock would part the two spins further, or slide into another of the same symmetry. No solution's stability was tested, so one may be a saddle point, and too high. For each free atom, up to eight within 2 eV were run in every method. A d-block atom was also run from every high-spin filling of its s and d orbitals, and of their hybrids. Under about 100 eV, Hartree–Fock then made a like search of its own for the pair, and gives the lower of its two results. MP2 and CCSD(T) weren't run on that search's states.", "formulas": "ZBL, Kr–C and Molière aren't calculations of this pair. They're the general screened Coulomb formulas that simulators of sputtering and implantation use, with the last two on Firsov's screening length, as in SDTrimSP's manual (Mutzke et al., report IPP 2019-02).", "numerical_checks": "A sample of 89 pairs was searched again, about twice as widely. Atoms with open d shells are the hardest to search, and there is one such atom in 39 of those pairs, and two in 14. Of the sample's 1845 distances, the second search was over 0.05 eV lower at 5 (at worst by 0.08 eV, for Mg–La at 2.2 Å, or 4% of its energy of 2.11 eV), and the first at 4 (at worst by 0.12 eV, for Br–Zr at 2 Å, or 7.1% of its energy of -1.67 eV). At 24 test geometries of 12 pairs, a much finer grid, exact integrals on the same density, and dropping fewer nearly dependent functions each moved r²SCAN's repulsion by at most 0.004 eV, and at most 0.7%.", "lab_check": "This sort of pair hasn't been checked against measurements, which we have only for pairs of noble gases. Pairs of noble gases missed our check against 26 curves of 14 pairs, which were fitted to the scattering of fast beams between 1954 and 1974, and mostly come from one review (Leonas, Sov. Phys. Usp. 15, 266 (1973)). At the middles of those curves, from 0.4 to 78 eV, r²SCAN's closest approach is off by a mean 5.4% (the mark was 5%, the signed mean is +3.7% and the worst 13%), CCSD(T)'s by 5.4% and the ZBL formula's by 9.7%. In its changes between pairs, of a mean 0.61 Å, r²SCAN is off by 21% (the mark was a third), with the right sign in 219 of the 222 over 0.1 Å.", "free_atoms_in_r²SCAN": {"Cr": {"spin": 6, "highest_filled_level_eV": -3.82}, "Hg": {"spin": 0, "highest_filled_level_eV": -7.01}}, "energies_eV": [{"distance_Å": 0.3, "r²SCAN": 10601.7, "LDA": 10578.6, "PBE0": 10596.1, "ωB97M-V": 10600.5, "Hartree–Fock": 10611.9, "ZBL": 11416.8, "Kr–C": 10492.3, "Molière": 11260.1}, {"distance_Å": 0.35, "r²SCAN": 7054.9, "LDA": 7035.5, "PBE0": 7050.6, "ωB97M-V": 7054.0, "Hartree–Fock": 7065.0, "ZBL": 7627.1, "Kr–C": 6972.1, "Molière": 7841.7}, {"distance_Å": 0.4, "r²SCAN": 4805.3, "LDA": 4790.1, "PBE0": 4801.9, "ωB97M-V": 4804.5, "Hartree–Fock": 4811.4, "ZBL": 5275.0, "Kr–C": 4786.1, "Molière": 5628.5}, {"distance_Å": 0.45, "r²SCAN": 3382.9, "LDA": 3370.3, "PBE0": 3380.3, "ωB97M-V": 3382.4, "Hartree–Fock": 3387.9, "ZBL": 3750.7, "Kr–C": 3373.1, "Molière": 4127.3}, {"distance_Å": 0.5, "r²SCAN": 2451.2, "LDA": 2440.5, "PBE0": 2449.3, "ωB97M-V": 2451.1, "Hartree–Fock": 2456.4, "ZBL": 2727.5, "Kr–C": 2429.6, "Molière": 3074.5}, {"distance_Å": 0.6, "r²SCAN": 1346.6, "LDA": 1338.1, "PBE0": 1345.4, "ωB97M-V": 1347.0, "Hartree–Fock": 1352.3, "ZBL": 1519.9, "Kr–C": 1328.0, "Molière": 1763.9}, {"distance_Å": 0.7, "r²SCAN": 755.9, "LDA": 749.7, "PBE0": 755.1, "ωB97M-V": 756.4, "Hartree–Fock": 760.5, "ZBL": 892.8, "Kr–C": 765.5, "Molière": 1043.7}, {"distance_Å": 0.8, "r²SCAN": 442.6, "LDA": 437.8, "PBE0": 442.2, "ωB97M-V": 443.0, "Hartree–Fock": 447.0, "ZBL": 545.3, "Kr–C": 458.5, "Molière": 631.1}, {"distance_Å": 0.9, "r²SCAN": 271.0, "LDA": 267.0, "PBE0": 270.7, "ωB97M-V": 271.3, "Hartree–Fock": 275.7, "ZBL": 343.4, "Kr–C": 282.5, "Molière": 387.7}, {"distance_Å": 1.0, "r²SCAN": 171.8, "LDA": 168.1, "PBE0": 171.6, "ωB97M-V": 171.9, "Hartree–Fock": 176.5, "ZBL": 221.9, "Kr–C": 177.7, "Molière": 241.2}, {"distance_Å": 1.1, "r²SCAN": 112.0, "LDA": 108.6, "PBE0": 111.9, "ωB97M-V": 112.0, "Hartree–Fock": 116.7, "ZBL": 146.6, "Kr–C": 113.6, "Molière": 151.6}, {"distance_Å": 1.2, "r²SCAN": 75.1, "LDA": 72.01, "PBE0": 75.18, "ωB97M-V": 75.09, "Hartree–Fock": 79.78, "ZBL": 98.84, "Kr–C": 73.44, "Molière": 96.06}, {"distance_Å": 1.3, "r²SCAN": 50.86, "LDA": 48.45, "PBE0": 51.39, "ωB97M-V": 51.56, "Hartree–Fock": 54.95, "ZBL": 67.83, "Kr–C": 47.94, "Molière": 61.3}, {"distance_Å": 1.4, "r²SCAN": 34.27, "LDA": 32.56, "PBE0": 34.84, "ωB97M-V": 35.04, "Hartree–Fock": 37.87, "ZBL": 47.33, "Kr–C": 31.53, "Molière": 39.35}, {"distance_Å": 1.5, "r²SCAN": 23.33, "LDA": 21.81, "PBE0": 23.88, "ωB97M-V": 24.02, "Hartree–Fock": 26.45, "ZBL": 33.52, "Kr–C": 20.86, "Molière": 25.39}, {"distance_Å": 1.6, "r²SCAN": 15.85, "LDA": 14.5, "PBE0": 16.3, "ωB97M-V": 16.38, "Hartree–Fock": 18.63, "ZBL": 24.07, "Kr–C": 13.88, "Molière": 16.45}, {"distance_Å": 1.8, "r²SCAN": 6.902, "LDA": 5.942, "PBE0": 7.266, "ωB97M-V": 7.414, "Hartree–Fock": 8.942, "ZBL": 12.86, "Kr–C": 6.215, "Molière": 6.99}, {"distance_Å": 2.0, "r²SCAN": 2.755, "LDA": 2.055, "PBE0": 3.046, "ωB97M-V": 3.159, "Hartree–Fock": 4.33, "ZBL": 7.142, "Kr–C": 2.821, "Molière": 3.006}, {"distance_Å": 2.2, "r²SCAN": 0.865, "LDA": 0.342, "PBE0": 1.097, "ωB97M-V": 1.187, "Hartree–Fock": 2.103, "ZBL": 4.09, "Kr–C": 1.293, "Molière": 1.306}, {"distance_Å": 2.4, "r²SCAN": 0.054, "LDA": -0.344, "PBE0": 0.237, "ωB97M-V": 0.314, "Hartree–Fock": 1.028, "ZBL": 2.397, "Kr–C": 0.598, "Molière": 0.572}, {"distance_Å": 2.6, "r²SCAN": -0.25, "LDA": -0.557, "PBE0": -0.105, "ωB97M-V": -0.035, "Hartree–Fock": 0.512, "ZBL": 1.43, "Kr–C": 0.278, "Molière": 0.252}], "closest_approach": {"about": "The turning point of a head-on collision with that energy in the centre-of-mass frame, by interpolating each method's energies.", "values": [{"energy_eV": 1, "distance_Å": {"r²SCAN": 2.179, "LDA": 2.101, "PBE0": 2.216, "ωB97M-V": 2.231, "Hartree–Fock": 2.408, "ZBL": 2.742, "Kr–C": 2.266, "Molière": 2.265}, "formulas'_errors_in_%_of_r²SCAN's_distance": {"ZBL": 25.8, "Kr–C": 4.0, "Molière": 3.9}, "of_the_methods_but_Hartree–Fock": {"spread_in_%_of_r²SCAN's_distance": 6.0, "against_ZBL": "all stop the atoms closer together"}}, {"energy_eV": 3, "distance_Å": {"r²SCAN": 1.983, "LDA": 1.934, "PBE0": 2.003, "ωB97M-V": 2.011, "Hartree–Fock": 2.101, "ZBL": 2.315, "Kr–C": 1.984, "Molière": 2.001}, "formulas'_errors_in_%_of_r²SCAN's_distance": {"ZBL": 16.8, "Kr–C": 0.1, "Molière": 0.9}, "of_the_methods_but_Hartree–Fock": {"spread_in_%_of_r²SCAN's_distance": 3.9, "against_ZBL": "all stop the atoms closer together"}}, {"energy_eV": 10, "distance_Å": {"r²SCAN": 1.713, "LDA": 1.686, "PBE0": 1.722, "ωB97M-V": 1.726, "Hartree–Fock": 1.769, "ZBL": 1.884, "Kr–C": 1.681, "Molière": 1.716}, "formulas'_errors_in_%_of_r²SCAN's_distance": {"ZBL": 10.0, "Kr–C": -1.8, "Molière": 0.2}, "of_the_methods_but_Hartree–Fock": {"spread_in_%_of_r²SCAN's_distance": 2.3, "against_ZBL": "all stop the atoms closer together"}}, {"energy_eV": 30, "distance_Å": {"r²SCAN": 1.434, "LDA": 1.421, "PBE0": 1.439, "ωB97M-V": 1.441, "Hartree–Fock": 1.465, "ZBL": 1.533, "Kr–C": 1.412, "Molière": 1.462}, "formulas'_errors_in_%_of_r²SCAN's_distance": {"ZBL": 6.9, "Kr–C": -1.6, "Molière": 1.9}, "of_the_methods_but_Hartree–Fock": {"spread_in_%_of_r²SCAN's_distance": 1.4, "against_ZBL": "all stop the atoms closer together"}}, {"energy_eV": 100, "distance_Å": {"r²SCAN": 1.128, "LDA": 1.12, "PBE0": 1.128, "ωB97M-V": 1.128, "Hartree–Fock": 1.14, "ZBL": 1.197, "Kr–C": 1.129, "Molière": 1.191}, "formulas'_errors_in_%_of_r²SCAN's_distance": {"ZBL": 6.1, "Kr–C": 0.1, "Molière": 5.6}, "of_the_methods_but_Hartree–Fock": {"spread_in_%_of_r²SCAN's_distance": 0.7, "against_ZBL": "all stop the atoms closer together"}}, {"energy_eV": 300, "distance_Å": {"r²SCAN": 0.879, "LDA": 0.876, "PBE0": 0.878, "ωB97M-V": 0.879, "Hartree–Fock": 0.882, "ZBL": 0.93, "Kr–C": 0.887, "Molière": 0.954}, "formulas'_errors_in_%_of_r²SCAN's_distance": {"ZBL": 5.9, "Kr–C": 1.0, "Molière": 8.6}, "of_the_methods_but_Hartree–Fock": {"spread_in_%_of_r²SCAN's_distance": 0.4, "against_ZBL": "all stop the atoms closer together"}}, {"energy_eV": 1000, "distance_Å": {"r²SCAN": 0.651, "LDA": 0.65, "PBE0": 0.651, "ωB97M-V": 0.651, "Hartree–Fock": 0.652, "ZBL": 0.678, "Kr–C": 0.65, "Molière": 0.708}, "formulas'_errors_in_%_of_r²SCAN's_distance": {"ZBL": 4.2, "Kr–C": -0.1, "Molière": 8.8}, "of_the_methods_but_Hartree–Fock": {"spread_in_%_of_r²SCAN's_distance": 0.2, "against_ZBL": "all stop the atoms closer together"}}, {"energy_eV": 3000, "distance_Å": {"r²SCAN": 0.4683, "LDA": 0.4677, "PBE0": 0.4681, "ωB97M-V": 0.4682, "Hartree–Fock": 0.4685, "ZBL": 0.4847, "Kr–C": 0.4675, "Molière": 0.504}, "formulas'_errors_in_%_of_r²SCAN's_distance": {"ZBL": 3.5, "Kr–C": -0.2, "Molière": 7.7}, "of_the_methods_but_Hartree–Fock": {"spread_in_%_of_r²SCAN's_distance": 0.1, "against_ZBL": "all stop the atoms closer together"}}]}, "momentum_transfer_cross_section": {"about": "The classical scattering integral of 1 − cos θ over the impact area, at that energy in the centre-of-mass frame, by our own quadrature. A calculated curve counts only where it's positive, so the pair's attraction is left out. The nuclear stopping is the energy that the moving atom loses to one at rest, integrated over the impact area, and so is that area times half its loss in a head-on collision. It's for the elements' mean masses, and leaves out electronic stopping.", "values": [{"energy_eV": 100, "area_Å²": {"r²SCAN": 4.67, "LDA": 4.6, "PBE0": 4.68, "ωB97M-V": 4.68, "ZBL": 5.22, "Kr–C": 4.59, "Molière": 5.04}, "formulas'_errors_in_%_of_r²SCAN's_area": {"ZBL": 11.7, "Kr–C": -1.8, "Molière": 7.9}, "nuclear_stopping": {"Cr on Hg": {"energy_in_the_laboratory_eV": 126, "eV_Å²": {"r²SCAN": 192.0, "ZBL": 215.0}}, "Hg on Cr": {"energy_in_the_laboratory_eV": 486, "eV_Å²": {"r²SCAN": 742.0, "ZBL": 828.0}}}}, {"energy_eV": 300, "area_Å²": {"r²SCAN": 2.88, "LDA": 2.85, "PBE0": 2.87, "ωB97M-V": 2.87, "ZBL": 3.22, "Kr–C": 2.92, "Molière": 3.32}, "formulas'_errors_in_%_of_r²SCAN's_area": {"ZBL": 12.0, "Kr–C": 1.5, "Molière": 15.6}, "nuclear_stopping": {"Cr on Hg": {"energy_in_the_laboratory_eV": 378, "eV_Å²": {"r²SCAN": 355.0, "ZBL": 398.0}}, "Hg on Cr": {"energy_in_the_laboratory_eV": 1457, "eV_Å²": {"r²SCAN": 1370.0, "ZBL": 1530.0}}}}, {"energy_eV": 1000, "area_Å²": {"r²SCAN": 1.61, "LDA": 1.6, "PBE0": 1.61, "ωB97M-V": 1.61, "ZBL": 1.77, "Kr–C": 1.63, "Molière": 1.92}, "formulas'_errors_in_%_of_r²SCAN's_area": {"ZBL": 10.2, "Kr–C": 1.3, "Molière": 19.4}, "nuclear_stopping": {"Cr on Hg": {"energy_in_the_laboratory_eV": 1259, "eV_Å²": {"r²SCAN": 661.0, "ZBL": 729.0}}, "Hg on Cr": {"energy_in_the_laboratory_eV": 4858, "eV_Å²": {"r²SCAN": 2550.0, "ZBL": 2810.0}}}}, {"energy_eV": 3000, "area_Å²": {"r²SCAN": 0.878, "LDA": 0.876, "PBE0": 0.878, "ωB97M-V": 0.878, "ZBL": 0.943, "Kr–C": 0.874, "Molière": 1.03}, "formulas'_errors_in_%_of_r²SCAN's_area": {"ZBL": 7.3, "Kr–C": -0.5, "Molière": 17.6}, "nuclear_stopping": {"Cr on Hg": {"energy_in_the_laboratory_eV": 3778, "eV_Å²": {"r²SCAN": 1080.0, "ZBL": 1160.0}}, "Hg on Cr": {"energy_in_the_laboratory_eV": 14573, "eV_Å²": {"r²SCAN": 4180.0, "ZBL": 4490.0}}}}]}, "electronic_states": {"about": "In r²SCAN. The screening is the energy as a share of the bare nuclei's repulsion. The spin is the excess of electrons with one spin over those with the other, or 2S. Where S² is well over S(S + 1), the determinant mixes several spin states, and its spin needn't be the true ground state's. Other methods' spins are given where their lowest configuration's differs. A dipole is positive if the second atom's end is. The next configuration's energy is over the lowest's, and is given only where one that was run lies within 1 eV. It has to differ in its numbers of σ, π, δ or φ electrons, or of doubly filled orbitals.", "values": [{"distance_Å": 0.3, "screening": 0.115, "electrons": "36 σ, 44 π, 20 δ, 4 φ", "spin": 0, "S²": 0.0, "highest_filled_level_eV": -5.96, "dipole_D": 0.64, "starts_tried": 5}, {"distance_Å": 0.35, "screening": 0.0893, "electrons": "36 σ, 44 π, 20 δ, 4 φ", "spin": 0, "S²": 0.0, "highest_filled_level_eV": -5.75, "dipole_D": 0.46, "starts_tried": 5}, {"distance_Å": 0.4, "screening": 0.0695, "electrons": "36 σ, 44 π, 20 δ, 4 φ", "spin": 0, "S²": 0.0, "highest_filled_level_eV": -4.05, "dipole_D": -0.15, "spin_in_other_methods": {"Hartree–Fock": 2}, "next_configuration_eV": 0.42, "starts_tried": 7}, {"distance_Å": 0.45, "screening": 0.0551, "electrons": "36 σ, 44 π, 20 δ, 4 φ", "spin": 0, "S²": 0.0, "highest_filled_level_eV": -4.2, "dipole_D": 0.27, "spin_in_other_methods": {"Hartree–Fock": 2}, "next_configuration_eV": 0.23, "starts_tried": 11}, {"distance_Å": 0.5, "screening": 0.0443, "electrons": "36 σ, 44 π, 20 δ, 4 φ", "spin": 0, "S²": 0.0, "highest_filled_level_eV": -4.13, "dipole_D": 0.32, "spin_in_other_methods": {"Hartree–Fock": 2}, "next_configuration_eV": 0.14, "starts_tried": 13}, {"distance_Å": 0.6, "screening": 0.0292, "electrons": "38 σ, 42 π, 20 δ, 4 φ", "spin": 2, "S²": 2.09, "highest_filled_level_eV": -4.9, "dipole_D": -3.27, "starts_tried": 19}, {"distance_Å": 0.7, "screening": 0.0191, "electrons": "38 σ, 42 π, 20 δ, 4 φ", "spin": 2, "S²": 2.03, "highest_filled_level_eV": -4.14, "dipole_D": -2.65, "starts_tried": 22}, {"distance_Å": 0.8, "screening": 0.0128, "electrons": "38 σ, 42 π, 20 δ, 4 φ", "spin": 2, "S²": 2.03, "highest_filled_level_eV": -3.25, "dipole_D": -2.35, "starts_tried": 17}, {"distance_Å": 0.9, "screening": 0.00882, "electrons": "38 σ, 42 π, 20 δ, 4 φ", "spin": 2, "S²": 2.02, "highest_filled_level_eV": -2.96, "dipole_D": -2.34, "next_configuration_eV": 0.78, "starts_tried": 17}, {"distance_Å": 1.0, "screening": 0.00621, "electrons": "38 σ, 42 π, 20 δ, 4 φ", "spin": 2, "S²": 2.02, "highest_filled_level_eV": -3.08, "dipole_D": -2.55, "spin_in_other_methods": {"Hartree–Fock": 4}, "next_configuration_eV": 0.56, "starts_tried": 17}, {"distance_Å": 1.1, "screening": 0.00446, "electrons": "38 σ, 42 π, 20 δ, 4 φ", "spin": 2, "S²": 2.02, "highest_filled_level_eV": -3.35, "dipole_D": -2.96, "spin_in_other_methods": {"Hartree–Fock": 4}, "next_configuration_eV": 0.3, "starts_tried": 22}, {"distance_Å": 1.2, "screening": 0.00326, "electrons": "39 σ, 42 π, 19 δ, 4 φ", "spin": 4, "S²": 6.01, "highest_filled_level_eV": -4.8, "dipole_D": -0.82, "spin_in_other_methods": {"LDA": 2, "PBE0": 2, "ωB97M-V": 2}, "next_configuration_eV": 0.07, "starts_tried": 24}, {"distance_Å": 1.3, "screening": 0.00239, "electrons": "39 σ, 43 π, 18 δ, 4 φ", "spin": 6, "S²": 12.01, "highest_filled_level_eV": -4.31, "dipole_D": -0.32, "spin_in_other_methods": {"LDA": 4, "ωB97M-V": 4}, "next_configuration_eV": 0.15, "starts_tried": 22}, {"distance_Å": 1.4, "screening": 0.00174, "electrons": "39 σ, 43 π, 18 δ, 4 φ", "spin": 6, "S²": 12.02, "highest_filled_level_eV": -3.83, "dipole_D": -0.47, "next_configuration_eV": 0.71, "starts_tried": 21}, {"distance_Å": 1.5, "screening": 0.00127, "electrons": "39 σ, 43 π, 18 δ, 4 φ", "spin": 6, "S²": 12.02, "highest_filled_level_eV": -3.47, "dipole_D": -0.69, "spin_in_other_methods": {"LDA": 4}, "next_configuration_eV": 0.19, "starts_tried": 19}, {"distance_Å": 1.6, "screening": 0.000917, "electrons": "40 σ, 42 π, 18 δ, 4 φ", "spin": 6, "S²": 12.01, "highest_filled_level_eV": -3.2, "dipole_D": 0.19, "spin_in_other_methods": {"ωB97M-V": 4}, "next_configuration_eV": 0.18, "starts_tried": 19}, {"distance_Å": 1.8, "screening": 0.000449, "electrons": "40 σ, 42 π, 18 δ, 4 φ", "spin": 6, "S²": 12.01, "highest_filled_level_eV": -3.57, "dipole_D": 0.07, "next_configuration_eV": 0.91, "starts_tried": 17}, {"distance_Å": 2.0, "screening": 0.000199, "electrons": "40 σ, 42 π, 18 δ, 4 φ", "spin": 6, "S²": 12.01, "highest_filled_level_eV": -3.8, "dipole_D": -0.08, "starts_tried": 17}, {"distance_Å": 2.2, "screening": 6.89e-05, "electrons": "40 σ, 42 π, 18 δ, 4 φ", "spin": 6, "S²": 12.01, "highest_filled_level_eV": -3.95, "dipole_D": -0.18, "starts_tried": 17}, {"distance_Å": 2.4, "screening": 4.67e-06, "electrons": "40 σ, 42 π, 18 δ, 4 φ", "spin": 6, "S²": 12.01, "highest_filled_level_eV": -4.04, "dipole_D": -0.22, "starts_tried": 18}, {"distance_Å": 2.6, "screening": -2.35e-05, "electrons": "40 σ, 42 π, 18 δ, 4 φ", "spin": 6, "S²": 12.01, "highest_filled_level_eV": -4.07, "dipole_D": -0.23, "starts_tried": 19}]}, "convergence_with_the_basis": [{"distance_Å": 0.45, "r²SCAN_eV": {"double_zeta": 3430.4, "triple_zeta": 3382.9, "quadruple_zeta": 3378.8}, "triple_over_quadruple_in_%": 0.1}, {"distance_Å": 0.9, "r²SCAN_eV": {"double_zeta": 277.3, "triple_zeta": 271.0, "quadruple_zeta": 269.4}, "triple_over_quadruple_in_%": 0.6}, {"distance_Å": 1.4, "r²SCAN_eV": {"double_zeta": 34.8, "triple_zeta": 34.27, "quadruple_zeta": 34.18}, "triple_over_quadruple_in_%": 0.3}, {"distance_Å": 2.0, "r²SCAN_eV": {"double_zeta": 2.704, "triple_zeta": 2.755, "quadruple_zeta": 2.75}, "triple_over_quadruple_in_%": 0.2}], "against_VASP": {"about": "How close VASP's PAW files can come. These are other runs than those above: r²SCAN without spin and with Fermi smearing of 0.3 eV, for the pair and its atoms, so that both codes treat spin and occupations alike. The values are free energies. VASP had its PBE-made files, a cubic box of 11 Å and the stated cutoff. Its error is against PySCF with all electrons, and includes those of its frozen cores, its overlapping spheres, its cutoff and its box, and that of PySCF's basis. The box's reached 3.5% in tests with Cs, at 3 eV. VASP's error is given as a percentage only where the all-electron repulsion is over 3 eV. A null is a run that didn't converge or finish, as VASP's may not where its spheres overlap far.", "values": [{"distance_Å": 1.0, "all_electrons_eV": 167.1, "VASP_eV": {"Cr and Hg at 400 eV": 104.2, "Cr_pv and Hg at 400 eV": 167.5, "Cr_sv_GW and Hg_sv_GW at 900 eV": 204.7}, "error_in_%": {"Cr and Hg at 400 eV": -37.7, "Cr_pv and Hg at 400 eV": 0.2, "Cr_sv_GW and Hg_sv_GW at 900 eV": 22.5}}, {"distance_Å": 1.1, "all_electrons_eV": 107.4, "VASP_eV": {"Cr and Hg at 400 eV": 69.5, "Cr_pv and Hg at 400 eV": 106.7, "Cr_sv_GW and Hg_sv_GW at 900 eV": 125.7}, "error_in_%": {"Cr and Hg at 400 eV": -35.3, "Cr_pv and Hg at 400 eV": -0.6, "Cr_sv_GW and Hg_sv_GW at 900 eV": 17.1}}, {"distance_Å": 1.2, "all_electrons_eV": 70.35, "VASP_eV": {"Cr and Hg at 400 eV": 47.28, "Cr_pv and Hg at 400 eV": 69.24, "Cr_sv_GW and Hg_sv_GW at 900 eV": 78.77}, "error_in_%": {"Cr and Hg at 400 eV": -32.8, "Cr_pv and Hg at 400 eV": -1.6, "Cr_sv_GW and Hg_sv_GW at 900 eV": 12.0}}, {"distance_Å": 1.3, "all_electrons_eV": 46.7, "VASP_eV": {"Cr and Hg at 400 eV": 32.99, "Cr_pv and Hg at 400 eV": 45.96, "Cr_sv_GW and Hg_sv_GW at 900 eV": 50.08}, "error_in_%": {"Cr and Hg at 400 eV": -29.4, "Cr_pv and Hg at 400 eV": -1.6, "Cr_sv_GW and Hg_sv_GW at 900 eV": 7.2}}, {"distance_Å": 1.4, "all_electrons_eV": 31.06, "VASP_eV": {"Cr and Hg at 400 eV": 23.48, "Cr_pv and Hg at 400 eV": 30.97, "Cr_sv_GW and Hg_sv_GW at 900 eV": 32.2}, "error_in_%": {"Cr and Hg at 400 eV": -24.4, "Cr_pv and Hg at 400 eV": -0.3, "Cr_sv_GW and Hg_sv_GW at 900 eV": 3.7}}, {"distance_Å": 1.5, "all_electrons_eV": 20.53, "VASP_eV": {"Cr and Hg at 400 eV": 16.78, "Cr_pv and Hg at 400 eV": 20.9, "Cr_sv_GW and Hg_sv_GW at 900 eV": 20.89}, "error_in_%": {"Cr and Hg at 400 eV": -18.3, "Cr_pv and Hg at 400 eV": 1.8, "Cr_sv_GW and Hg_sv_GW at 900 eV": 1.8}}, {"distance_Å": 1.6, "all_electrons_eV": 13.4, "VASP_eV": {"Cr and Hg at 400 eV": 11.81, "Cr_pv and Hg at 400 eV": 13.97, "Cr_sv_GW and Hg_sv_GW at 900 eV": 13.57}, "error_in_%": {"Cr and Hg at 400 eV": -11.9, "Cr_pv and Hg at 400 eV": 4.3, "Cr_sv_GW and Hg_sv_GW at 900 eV": 1.3}}, {"distance_Å": 1.8, "all_electrons_eV": 5.312, "VASP_eV": {"Cr and Hg at 400 eV": 5.25, "Cr_pv and Hg at 400 eV": 5.803, "Cr_sv_GW and Hg_sv_GW at 900 eV": 5.408}, "error_in_%": {"Cr and Hg at 400 eV": -1.2, "Cr_pv and Hg at 400 eV": 9.2, "Cr_sv_GW and Hg_sv_GW at 900 eV": 1.8}}, {"distance_Å": 2.0, "all_electrons_eV": 1.692, "VASP_eV": {"Cr and Hg at 400 eV": 1.806, "Cr_pv and Hg at 400 eV": 1.956, "Cr_sv_GW and Hg_sv_GW at 900 eV": 1.758}}, {"distance_Å": 2.2, "all_electrons_eV": 0.158, "VASP_eV": {"Cr and Hg at 400 eV": 0.235, "Cr_pv and Hg at 400 eV": 0.309, "Cr_sv_GW and Hg_sv_GW at 900 eV": 0.215}}]}, "notes_on_the_results": {"doubts": ["It has no MP2 or CCSD(T), since these atoms' levels have no common gap under which to freeze their cores and leave few enough electrons."]}, "run_times": ["a free atom's levels in PySCF, in r²SCAN and then Hartree–Fock, to choose its frozen core, 2 runs (1 atoms): 7 to 8 s each on 16 vCPUs (AMD EPYC).", "all-electron runs of a free atom in PySCF: a search of its configurations in r²SCAN, and then LDA, PBE0, ωB97M-V, Hartree–Fock, 2 runs (1 atoms): 33 to 42 s each on 16 vCPUs (AMD EPYC).", "all-electron runs of the pair at each distance in PySCF: a search of its configurations in r²SCAN, and then LDA, PBE0, ωB97M-V, Hartree–Fock (2 atoms): 5,364 s on 32 vCPUs (AMD EPYC).", "a search of the pair's configurations, in all-electron Hartree–Fock in PySCF (2 atoms): 4,296 s on 32 vCPUs (AMD EPYC).", "all-electron runs of a free atom in PySCF, from each high-spin filling of its s and d orbitals: r²SCAN, LDA, PBE0, ωB97M-V, Hartree–Fock (1 atoms): 52 s on 16 vCPUs (AMD EPYC).", "all-electron r²SCAN single points without spin in PySCF, of the pair and its atoms (2 atoms): 411 s on 16 vCPUs (Intel Xeon)."]}